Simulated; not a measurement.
{"material": "amorphous SiO₂/largely crystalline HfO₂ with an oxide layer of 75% Ge and 25% Ba", "family": "dipole layers between amorphous silica and largely crystalline hafnia", "design": {"dopant": "Ba", "codopant": "Ge", "share": 75}, "added_cations_1e14_per_cm2": {"Ba": 1.81, "Ge": 5.44}, "method": "Learned potentials made this structure. NEP89 quenched the two films, and PET-MAD relaxed them, and then, with every mass set to 25 u, melted the middle of the stack at 5000 K, held it at 3200 K for 4.5 ps, cooled it to 1400 K in 9 ps and then to 100 K, and relaxed it. r²SCAN at 500 eV (PAW, Γ point, dipole correction) then relaxed it for up to 12 steps, towards 0.12 eV/Å. Atoms tagged 0 stayed where the potentials put them, and those tagged 2 moved as one body. The undoped stacks' and crystalline oxides' values were calculated beforehand in the DFT code, with the same PAW files. A threshold shift is the vacuum step of a blank, which is the same stack with a layer of HfO₂, less this stack's.", "check_against_measurements": "This method missed its check: for six elements, differences between mean shifts were 0.32 V off, where 0.25 was allowed and predicting no change gives 0.44. That supports a large change's direction, and not its size. The other quantities are unchecked. No measured shift was compared for Ba. No measured shift was compared for Ge.", "limits": "There is no silicon channel, gate metal or fixed charge, and the layer was put at the interface by hand. The potentials have no explicit long-range electrostatics. PET-MAD's energies favour large dipoles more than r²SCAN's do, so it probably exaggerates differences between layers. The slab's free faces can set its gap. The melt's height is fixed by an assumed volume for each oxide, which the added thickness mostly repeats.", "note": "This is one small glass. Its step scatters from glass to glass by 0.6 to 1.2 V, depending on the layer, so only the mean of many is a prediction. A state's shares are as the DFT code divides it among the atoms, and another division would give other shares.", "zero_of_the_shifts": "The blank only adds HfO₂ to HfO₂, which should shift nothing, yet its vacuum step lies 0.26 ± 0.05 V from that of the stack with no layer, for an unknown cause. So the zero of these shifts is unsure by about that much, and those from the blank were mostly more negative than the measured ones.", "threshold_shift_of_all_cells_V": {"mean": -0.513, "standard_error": 0.077, "cells": 126, "mean_from_the_stack_with_no_layer": -0.243}, "r2SCAN": {"vacuum_step_hafnia_less_silica_eV": -0.878, "slab_gap_eV": 3.644, "highest_filled_state_shares": {"O": 0.97, "Si": 0.02, "Hf": 0.0, "Ge": 0.01, "Ba": 0.0}, "lowest_empty_state_shares": {"O": 0.58, "Si": 0.04, "Hf": 0.04, "Ge": 0.33, "Ba": 0.01}, "threshold_shift_V": -0.976, "largest_force_left_eV_per_angstrom": 0.101, "dopants": {"Ba": {"effective_coordination_number": 7.19, "oxygen_bond_angstrom": 2.766, "share_of_its_oxygens_on_Si": 0.5, "share_of_its_oxygens_on_Hf": 0.43}, "Ge": {"effective_coordination_number": 4.27, "oxygen_bond_angstrom": 1.79, "share_of_its_oxygens_on_Si": 0.52, "share_of_its_oxygens_on_Hf": 0.29}}, "Si_O_Si_bridges": 41, "oxygens_on_one_Si": 14, "O_O_bonds": 0}, "structure_from_the_learned_potentials": {"cell_angstrom": [10.5, 10.5, 29.0], "elements": "O O O O O O O O O O Si O O Si O Si O Si Si Si O O Si O Si Si O O O O O O O O O Si Si Si Si O O O O Si Si Si Si O O O O O O Si O Si Si Si O Si Si O O O Si O O O O O O O Hf O O Hf O O O Hf Hf O Hf O Hf Hf Hf Hf O Hf O O Hf O O O Hf Hf Hf O O O O O O O O O O O O Hf Hf O Hf Hf O O O Hf O O Hf O O O O O Hf O O O O O O Hf O O Hf O O O O Hf Ge O O O O Ge O O O Ba O Ge Ge O Ge O Ge O O O O Ba", "tags": "0000001010011001100101110011100000010111111100110101001010111010101111111112112222111122112121221122222111122212112212111111212121221221221122221111111111111111111111", "positions_angstrom": [[5.554, 1.892, 6.145], [6.562, 4.452, 5.637], [10.26, 9.547, 7.583], [0.335, 1.472, 8.702], [4.855, 10.169, 7.51], [3.696, 0.195, 5.169], [2.078, 7.07, 8.87], [0.95, 10.071, 5.256], [0.22, 0.602, 12.016], [6.982, 8.707, 7.611], [5.445, 3.518, 6.44], [0.956, 2.966, 16.412], [4.529, 1.036, 11.17], [2.313, 3.588, 6.073], [0.058, 5.784, 7.848], [3.579, 7.096, 9.478], [3.667, 3.434, 11.126], [0.138, 5.9, 6.234], [1.889, 1.726, 8.305], [10.248, 1.924, 16.252], [4.656, 7.613, 8.415], [2.384, 9.609, 12.252], [3.692, 8.651, 12.284], [7.763, 3.514, 9.56], [2.177, 0.62, 5.629], [10.296, 10.442, 8.911], [8.864, 4.912, 11.453], [2.458, 1.799, 12.65], [8.572, 10.309, 12.982], [8.821, 9.131, 5.552], [3.919, 3.954, 5.982], [5.776, 3.847, 8.029], [0.394, 7.495, 5.884], [2.238, 0.575, 7.238], [6.264, 9.827, 5.369], [5.651, 10.42, 11.145], [7.304, 8.705, 5.997], [3.219, 1.894, 11.189], [0.834, 6.061, 9.214], [10.399, 6.729, 10.32], [9.045, 0.013, 10.007], [6.592, 5.832, 10.004], [3.92, 5.572, 9.865], [1.23, 5.007, 13.198], [7.601, 5.665, 6.08], [6.919, 4.729, 8.833], [8.606, 0.613, 11.512], [3.875, 7.817, 13.672], [7.612, 5.646, 7.702], [8.717, 2.654, 16.338], [9.173, 5.46, 5.633], [6.988, 0.707, 11.342], [2.057, 3.175, 7.621], [10.387, 9.056, 6.04], [0.94, 9.714, 9.909], [5.102, 0.3, 6.026], [8.065, 3.526, 11.174], [5.566, 8.991, 8.375], [5.945, 6.417, 12.807], [0.925, 9.66, 11.527], [2.839, 4.728, 10.678], [7.103, 7.134, 5.542], [5.132, 9.426, 12.316], [1.957, 2.213, 5.207], [9.873, 7.022, 11.83], [1.336, 4.87, 5.723], [5.776, 9.509, 9.847], [8.275, 7.262, 11.988], [0.058, 6.127, 13.045], [1.464, 4.666, 9.827], [2.565, 1.598, 9.756], [8.889, 2.223, 11.654], [4.782, 2.858, 18.317], [6.675, 1.837, 18.297], [6.512, 9.002, 14.598], [1.379, 7.204, 22.298], [6.135, 6.757, 18.001], [8.512, 10.106, 15.973], [8.379, 5.838, 23.774], [10.129, 4.539, 23.403], [4.881, 1.955, 22.301], [4.881, 5.836, 23.771], [10.145, 5.59, 19.717], [8.296, 4.347, 20.076], [1.498, 3.011, 18.447], [8.311, 8.831, 17.499], [6.627, 9.788, 23.4], [6.632, 4.542, 23.401], [3.124, 6.906, 18.253], [6.578, 0.294, 19.652], [6.628, 8.315, 22.009], [10.12, 4.016, 18.34], [1.378, 1.953, 22.303], [1.366, 6.953, 20.236], [1.378, 8.644, 23.824], [8.377, 0.586, 23.778], [4.764, 8.231, 18.556], [10.142, 0.189, 19.626], [10.127, 9.79, 23.401], [3.13, 3.065, 22.017], [10.129, 3.065, 22.015], [8.376, 8.645, 23.821], [4.882, 3.395, 23.828], [5.395, 3.008, 16.303], [8.41, 6.881, 20.062], [4.912, 6.952, 20.186], [5.058, 4.397, 19.658], [4.876, 0.586, 23.773], [10.129, 8.315, 22.011], [3.129, 8.316, 22.011], [10.174, 1.37, 17.845], [8.378, 7.203, 22.296], [3.226, 5.491, 19.668], [1.299, 1.679, 20.054], [4.878, 7.204, 22.297], [3.13, 4.539, 23.403], [3.147, 4.14, 18.059], [1.38, 5.834, 23.772], [3.084, 9.382, 18.153], [6.743, 5.679, 19.698], [0.446, 3.547, 12.998], [0.13, 6.628, 18.058], [1.42, 8.125, 18.603], [10.268, 9.236, 18.019], [8.38, 3.396, 23.828], [7.204, 4.592, 17.805], [10.126, 5.786, 21.816], [4.834, 1.679, 20.106], [8.379, 1.953, 22.303], [3.133, 1.641, 18.178], [1.378, 3.393, 23.831], [3.122, 0.537, 21.817], [8.195, 7.066, 16.455], [3.129, 5.788, 21.817], [10.125, 0.537, 21.818], [3.1, 0.294, 19.699], [4.879, 8.644, 23.824], [6.626, 0.538, 21.817], [8.403, 2.996, 18.629], [6.372, 9.443, 17.954], [1.376, 0.585, 23.775], [6.631, 5.787, 21.814], [6.632, 3.066, 22.014], [3.128, 9.791, 23.402], [7.026, 2.874, 15.654], [1.939, 5.042, 14.606], [6.72, 3.988, 12.032], [0.024, 1.281, 14.735], [5.481, 6.549, 15.488], [6.839, 5.906, 16.519], [1.473, 4.45, 19.929], [4.86, 9.659, 19.996], [2.409, 5.358, 12.111], [4.44, 4.391, 13.984], [7.268, 4.587, 15.185], [0.751, 1.843, 13.187], [5.618, 7.609, 14.067], [8.327, 9.727, 19.474], [7.228, 5.816, 11.68], [3.6, 7.885, 10.879], [7.652, 10.362, 14.464], [1.348, 9.64, 20.013], [8.522, 1.643, 20.138], [6.939, 1.51, 14.535], [0.037, 8.489, 12.127], [10.23, 5.357, 15.92]]}, "structure_after_r2SCAN": {"cell_angstrom": [10.5, 10.5, 29.0], "elements": "O O O O O O O O O O Si O O Si O Si O Si Si Si O O Si O Si Si O O O O O O O O O Si Si Si Si O O O O Si Si Si Si O O O O O O Si O Si Si Si O Si Si O O O Si O O O O O O O Hf O O Hf O O O Hf Hf O Hf O Hf Hf Hf Hf O Hf O O Hf O O O Hf Hf Hf O O O O O O O O O O O O Hf Hf O Hf Hf O O O Hf O O Hf O O O O O Hf O O O O O O Hf O O Hf O O O O Hf Ge O O O O Ge O O O Ba O Ge Ge O Ge O Ge O O O O Ba", "tags": "0000001010011001100101110011100000010111111100110101001010111010101111111112112222111122112121221122222111122212112212111111212121221221221122221111111111111111111111", "positions_angstrom": [[5.554, 1.892, 6.145], [6.562, 4.452, 5.637], [10.26, 9.547, 7.583], [0.335, 1.472, 8.702], [4.855, 10.169, 7.51], [3.696, 0.195, 5.169], [2.077, 7.094, 8.901], [0.95, 10.071, 5.256], [0.378, 0.638, 11.864], [6.982, 8.707, 7.611], [5.445, 3.518, 6.44], [1.36, 2.85, 16.131], [4.666, 1.071, 10.955], [2.313, 3.588, 6.073], [0.058, 5.784, 7.848], [3.593, 7.083, 9.466], [3.741, 3.438, 11.016], [0.138, 5.9, 6.234], [1.889, 1.726, 8.305], [10.595, 1.872, 16.013], [4.656, 7.613, 8.415], [2.471, 9.592, 12.178], [3.774, 8.641, 12.265], [7.782, 3.514, 9.539], [2.177, 0.62, 5.629], [10.296, 10.442, 8.911], [8.907, 4.874, 11.45], [2.679, 1.747, 12.587], [8.768, 10.229, 12.857], [8.821, 9.131, 5.552], [3.919, 3.954, 5.982], [5.776, 3.847, 8.029], [0.394, 7.495, 5.884], [2.238, 0.575, 7.238], [6.264, 9.827, 5.369], [5.736, 10.422, 11.101], [7.304, 8.705, 5.997], [3.347, 1.891, 11.096], [0.846, 6.061, 9.205], [10.386, 6.716, 10.29], [9.05, -0.007, 9.974], [6.624, 5.83, 10.006], [3.954, 5.535, 9.688], [1.412, 5.015, 13.039], [7.601, 5.665, 6.08], [6.919, 4.729, 8.833], [8.672, 0.61, 11.466], [4.0, 7.847, 13.672], [7.612, 5.646, 7.702], [9.102, 2.666, 16.058], [9.173, 5.46, 5.633], [7.056, 0.705, 11.379], [2.057, 3.175, 7.621], [10.387, 9.056, 6.04], [0.967, 9.679, 9.842], [5.102, 0.3, 6.026], [8.1, 3.499, 11.152], [5.566, 8.991, 8.375], [5.985, 6.453, 12.672], [1.013, 9.656, 11.457], [2.904, 4.711, 10.55], [7.103, 7.134, 5.542], [5.166, 9.487, 12.282], [1.957, 2.213, 5.207], [9.961, 7.034, 11.819], [1.336, 4.87, 5.723], [5.876, 9.475, 9.838], [8.369, 7.237, 12.025], [0.201, 6.102, 12.961], [1.482, 4.654, 9.779], [2.57, 1.582, 9.74], [8.967, 2.213, 11.604], [5.205, 2.808, 18.029], [7.105, 1.801, 17.981], [6.657, 9.015, 14.474], [1.837, 7.122, 21.978], [6.652, 6.77, 17.739], [8.845, 9.998, 15.78], [8.837, 5.757, 23.454], [10.587, 4.457, 23.083], [5.339, 1.873, 21.981], [5.339, 5.754, 23.45], [10.596, 5.52, 19.409], [8.731, 4.281, 19.783], [1.942, 2.954, 18.144], [8.735, 8.696, 17.292], [7.085, 9.706, 23.08], [7.09, 4.461, 23.081], [3.58, 6.849, 17.927], [7.019, 0.24, 19.336], [7.086, 8.234, 21.688], [10.56, 3.949, 18.061], [1.836, 1.872, 21.982], [1.83, 6.882, 19.9], [1.836, 8.562, 23.503], [8.835, 0.504, 23.458], [5.208, 8.191, 18.256], [10.57, 0.105, 19.333], [10.585, 9.708, 23.081], [3.588, 2.983, 21.697], [10.587, 2.984, 21.695], [8.834, 8.563, 23.5], [5.34, 3.314, 23.508], [5.779, 3.06, 16.044], [8.865, 6.829, 19.734], [5.351, 6.89, 19.87], [5.506, 4.353, 19.328], [5.334, 0.504, 23.453], [10.587, 8.233, 21.691], [3.587, 8.235, 21.691], [10.491, 1.32, 17.58], [8.836, 7.122, 21.976], [3.67, 5.443, 19.347], [1.741, 1.599, 19.729], [5.336, 7.122, 21.976], [3.588, 4.457, 23.083], [3.574, 4.089, 17.746], [1.838, 5.753, 23.451], [3.532, 9.333, 17.838], [7.196, 5.624, 19.396], [0.668, 3.541, 12.805], [0.52, 6.595, 17.759], [1.864, 8.07, 18.274], [10.696, 9.194, 17.725], [8.838, 3.314, 23.508], [7.671, 4.577, 17.499], [10.584, 5.705, 21.496], [5.281, 1.613, 19.793], [8.837, 1.871, 21.983], [3.574, 1.583, 17.865], [1.836, 3.311, 23.511], [3.58, 0.456, 21.496], [8.571, 7.038, 16.083], [3.587, 5.706, 21.497], [10.583, 0.455, 21.498], [3.536, 0.227, 19.379], [5.337, 8.562, 23.504], [7.084, 0.456, 21.497], [8.83, 2.931, 18.344], [6.815, 9.414, 17.676], [1.834, 0.503, 23.455], [7.089, 5.706, 21.493], [7.09, 2.984, 21.694], [3.586, 9.709, 23.081], [7.401, 2.885, 15.389], [2.162, 5.03, 14.422], [6.758, 3.953, 12.006], [0.288, 1.196, 14.527], [5.756, 6.487, 15.348], [7.233, 5.874, 16.228], [1.922, 4.382, 19.622], [5.297, 9.601, 19.699], [2.551, 5.433, 11.953], [4.622, 4.337, 13.863], [7.643, 4.589, 14.887], [0.963, 1.838, 13.025], [5.758, 7.611, 13.977], [8.759, 9.642, 19.227], [7.314, 5.807, 11.653], [3.698, 7.818, 10.89], [7.888, 10.288, 14.358], [1.798, 9.56, 19.694], [8.95, 1.567, 19.835], [7.244, 1.456, 14.382], [0.152, 8.483, 12.095], [10.486, 5.274, 15.706]]}, "run_times": ["melt and quench of 2 cells with the learned potential PET-MAD, 64 runs (166 atoms): 2,185 to 6,612 s each on 4 vCPUs (AMD EPYC, Intel Xeon).", "r²SCAN relaxation, 128 runs (166 atoms): 106 to 1,053 s each on 16 vCPUs (AMD EPYC, Intel Xeon).", "HSE06 single point, 4 runs (166 atoms): 388 to 528 s each on 16 vCPUs (AMD EPYC)."]}